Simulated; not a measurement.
{"formula": "Cu2OF2", "space_group": "Fddd", "property": "altermagnetism and spin splitting", "method": {"name": "r²SCAN+U (U = 3 eV on Cu)", "program": "dft", "known_error": "Its classing of a given order agreed with a second analysis for all 137 antiferromagnets in our tests, so it is as sure as the calculated order and structure."}, "notes": ["In the calculated order, spins are opposed in half of the Cu–Cu pairs at 2.82 Å and in half at 2.95 Å. The real crystal's pattern can be another.", "The remaining notes are on the crystal's structure and ground state.", "In our tests on five chlorides and bromides, the gap in r²SCAN with a U was up to 1.5 eV too narrow. We have tested no fluoride, whose gap may be several eV too narrow.", "r²SCAN+U can choose the wrong magnetic order, or give one to a crystal that really has none."], "caution": "The crystal's structure or ground state is in some doubt; see the notes after the results.", "structure": {"origin_choice": 2, "cell": {"a": 5.975, "b": 9.576, "c": 10.154}, "sites": [["Cu", "16c", 0, 0, 0], ["O", "8a", 0.125, 0.125, 0.125], ["F", "16g", 0.125, 0.125, 0.3807]], "relaxed_in": "r²SCAN+U (U = 3 eV on Cu)", "starting_structure": "a calculated one from the Materials Project"}, "values": {"is_altermagnet": false, "largest_spin_moment_within_a_sphere_μB": 0.72, "best_other_order_less_best_altermagnet_meV_per_magnetic_atom": -5.1}, "ground_state": {"method": "r²SCAN+U", "program": "dft", "energy_above_hull_meV_per_atom": 70, "magnetic_order": "antiferromagnetic"}, "notes_on_the_results": {"notes": ["It isn't an altermagnet, since a translation takes one spin's atoms to the other's, which makes the two spins' bands the same at every k-point. Of the orders that were searched, the best altermagnet lies 5.1 meV per Cu higher. That compares the best order of each sort on the structure and k-points of the search's rougher runs, and so leaves out what each gains by relaxing.", "The remaining notes are on the crystal's structure and ground state.", "The crystal lies 70 meV per atom above another structure of this formula, one from our own calculations in space group C2/c."]}}